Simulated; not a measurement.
{"formula": "Cu6ZnSn", "space_group": "P-6m2", "property": "optical response and colour of a metal", "method": {"name": "r²SCAN", "program": "dft", "known_error": "In our tests on 21 metals, its reflectance near 633 nm missed the measured one by 4 percentage points in the median, but by 19 to 28 in copper, TiN and AuAl₂, and in an earlier test by 38 in VN."}, "notes": ["The spectrum is that of independent particles, without local fields or spin–orbit coupling. The free electrons' damping isn't calculated, but taken as 0.1 eV. The transitions between bands are smeared by 0.1 eV, and their lifetimes, which would smooth peaks and dips, are left out.", "A reflectance is a flat surface's at normal incidence, and the colour is that of its mirror reflection in daylight. They and ε are means over polarisations. The film is free-standing and has that mean ε, and the sunlight is AM1.5G. The sphere is far smaller than the wavelength, and a value for a range is a mean over photon energy. The dip is the lowest clear local minimum from 390 to 750 nm, and its place is only rough.", "r²SCAN puts the filled d bands of Cu too high, so any transitions from them begin too low, in a true metal by some tenths of an eV.", "The lowest plasmon is taken as the first energy at which ε₁ rises through zero with an ε₂ under 2, or under 5 if that zero is sharp. The strongest peak of energy loss can lie far higher. Over 8 eV ε₁ often grazes zero, so the plasmon can be many eV wide, and another zero could have counted. Its energy hasn't been tested against measurement.", "The remaining notes are on the crystal's structure and ground state.", "r²SCAN puts grey tin, the reference for Sn, about 0.1 eV per atom too far below white tin, the metal (against the real difference in Mehl et al., arXiv:2010.07168). So a metal's formation energy can be about 0.1 eV too high for each Sn atom, as our fit to measured intermetallics also finds, with a wide scatter. That changes its energy above the hull only where elemental Sn is a competing phase."], "values": {"unscreened_plasma_energy_of_free_electrons_eV": 7.39, "least_unscreened_plasma_energy_over_polarisations_eV": 6.93, "polarisation_of_plasmon_and_onset": "along c", "lowest_plasmon_eV": 13.03, "interband_onset_eV": null, "reflectance_percent": {"450 nm": 52, "550 nm": 55, "633 nm": 78, "650 nm": 81}, "permittivity_at_633_nm": {"ε1": -11, "ε2": 5.8}, "dip_in_reflectance": {"wavelength_nm": 470, "reflectance_percent": 49}, "interband_ε2": {"0.5 eV": 91, "0.75 eV": 69, "1 eV": 28, "1.25 eV": 12, "1.5 eV": 8.0, "2 eV": 5.2, "3 eV": 8.3, "5 eV": 6.6}, "plasmonic_quality_−ε1/ε2_at_633_nm": 1.9, "colour_CIELAB": {"L*": 82, "a*": 8, "b*": 8, "C*": 11}, "sunlight_absorbed_by_an_opaque_piece_percent": 23, "daylight_through_a_10_nm_film_percent": 41, "width_of_hyperbolic_range_eV": 0.0, "absorption_of_a_small_sphere_in_water_um2_per_um3": {"400 to 700 nm": 25, "700 to 1350 nm": 1.6}, "mean_interband_ε2_from_800_to_2500_nm": 40}, "structure": {"cell": {"a": 5.293, "c": 4.274}, "sites": [["Cu", "3j", 0.5084, 0.4916, 0], ["Cu", "3k", 0.8323, 0.1677, 0.5], ["Zn", "1a", 0, 0, 0], ["Sn", "1d", "1/3", "2/3", 0.5]], "relaxed_in": "r²SCAN", "starting_structure": "a calculated one from the Alexandria database"}, "ground_state": {"method": "r²SCAN", "program": "dft", "energy_above_hull_meV_per_atom": 36, "magnetic_order": "none"}, "notes_on_the_results": {"notes": ["The free electrons' plasma energy is 7.39 eV (6.9 across c and 8.2 along c). The plasmon is given for light polarised along c, where the crystal conducts best. With the transitions between bands, the lowest plasmon lies at 13.03 eV, where that polarisation's ε₁ rises through zero and ε₂, with the free electrons' part, is 1.3.", "Up to 8 eV, the mean ε₂ of the transitions between bands has a local peak of 12 at 3.5 eV. For light polarised along c, the ε₂ of the transitions between bands is already over 1 at 0.3 eV, the lowest energy that is looked at, so no onset is given. A clear window, in which it stays under 1 just above the plasmon, is looked for only where the plasmon lies under 5 eV.", "At 633 nm, depending on the polarisation, it reflects 81% across c and 72% along c, a contrast of 9 points.", "Between 0.5 and 5 eV, a small sphere of it in water absorbs with its most prominent peak at 3.04 eV, where its cross-section for each volume is 38 μm² per μm³ and ε is −2.3 + 7.8i for the polarisation that absorbs most. By 5 eV that cross-section has risen further, to 76. The sphere's plasmon needs ε₁ near −3.5 and a small ε₂.", "From 3.20 eV to 3.38 eV, ε₁ is negative for one polarisation and positive for another. But to count as hyperbolic it has to be larger in size than ε₂ in both, and no such range is 0.05 eV wide. Within that stretch it comes nearest at 3.28 eV, where ε is 0.54 + 10i across c and −2.8 + 9.0i along c."]}, "run_times": {"this_property": ["r²SCAN single point with independent-particle optics (8 atoms, 640 k-points, 106 bands, k·p interpolation between the k-points): 1.7 min on 4 vCPUs (Intel Xeon)."]}}